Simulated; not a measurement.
{"formula": "SrIr2B2", "space_group": "Fddd", "property": "plasma frequency and Fermi velocity", "method": {"name": "r²SCAN", "program": "The DFT code and BoltzTraP2 26.3.1", "known_error": "In our tests on 28 metals, its plasma frequencies missed the measured ones by 13% in the median and were mostly too high, most of all in the magnets Fe and FeSn, at 1.7 and 2.6 times the measured."}, "notes": ["BoltzTraP2 interpolated the bands from 636 irreducible k-points. The sums over the Fermi surface are at 300 K, without spin–orbit coupling. The plasma frequency is Drude's, unscreened. All electrons are taken to have one mean free path λ, which isn't calculated. Correlations that make electrons heavier are left out."], "structure": {"origin_choice": 2, "cell": {"a": 6.064, "b": 9.419, "c": 10.707}, "sites": [["Sr", "8a", 0.125, 0.125, 0.125], ["Ir", "16g", 0.125, 0.125, 0.4941], ["B", "16f", 0.125, 0.4511, 0.125]], "relaxed_in": "r²SCAN", "starting_structure": "a measured one from the Crystallography Open Database"}, "values": {"plasma_frequency_eV": 2.34, "rms_fermi_velocity_1e5_m_per_s": 4.42, "resistivity_times_mean_free_path_1e-16_ohm_m2": 41.8, "lowest_plasma_frequency_eV": 1.85, "highest_plasma_frequency_eV": 2.77, "resistivity_times_mean_free_path_along_best_axis_1e-16_ohm_m2": 28.6, "resistivity_times_mean_free_path_along_worst_axis_1e-16_ohm_m2": 68.2}, "ground_state": {"method": "r²SCAN", "program": "dft", "energy_above_hull_meV_per_atom": 0, "magnetic_order": "none"}, "notes_on_the_results": {"notes": ["The plasma frequency is 2.77 eV along b, 2.32 along a and 1.85 along c, with a root mean square of 2.34.", "The resistivity times λ is 28.6 × 10⁻¹⁶ Ω m² along b, 45.2 along a and 68.2 along c, with a harmonic mean of 41.8."]}, "run_times": {"this_property": ["r²SCAN single point with band energies, 5 runs (10 atoms, 7×7×7 k-mesh): from 4 s (bands at 99 k-points) to 16 s (bands at 636 k-points) on 16 vCPUs, summing to 55 s.", "BoltzTraP2, band interpolation and Boltzmann transport, 3 runs (10 atoms, 4 bands): from 3 s (99 irreducible k-points) to 5 s (636 irreducible k-points) on 4 vCPUs (AMD EPYC), summing to 13 s.", "Together these used 16 vCPU-minutes."]}}